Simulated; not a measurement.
{"formula": "ScNbC", "space_group": "Pmmn", "property": "plasma frequency and Fermi velocity", "method": {"name": "r²SCAN", "program": "The DFT code and BoltzTraP2 26.3.1", "known_error": "In our tests on 28 metals, its plasma frequencies missed the measured ones by 13% in the median and were mostly too high, most of all in the magnets Fe and FeSn, at 1.7 and 2.6 times the measured."}, "notes": ["BoltzTraP2 interpolated the bands from 360 irreducible k-points. The sums over the Fermi surface are at 300 K, without spin–orbit coupling. The plasma frequency is Drude's, unscreened. All electrons are taken to have one mean free path λ, which isn't calculated. Correlations that make electrons heavier are left out."], "values": {"plasma_frequency_eV": 3.18, "rms_fermi_velocity_1e5_m_per_s": 4.56, "resistivity_times_mean_free_path_1e-16_ohm_m2": 23.6, "lowest_plasma_frequency_eV": 1.65, "highest_plasma_frequency_eV": 4.28, "resistivity_times_mean_free_path_along_best_axis_1e-16_ohm_m2": 12.5, "resistivity_times_mean_free_path_along_worst_axis_1e-16_ohm_m2": 79.9}, "structure": {"origin_choice": 2, "cell": {"a": 3.262, "b": 4.386, "c": 6.579}, "sites": [["Sc", "2a", 0.25, 0.25, 0.1387], ["Nb", "2a", 0.25, 0.25, 0.5995], ["C", "2b", 0.25, 0.75, 0.6267]], "relaxed_in": "r²SCAN", "starting_structure": "a calculated one from the Alexandria database"}, "ground_state": {"method": "r²SCAN", "program": "dft", "energy_above_hull_meV_per_atom": 0, "magnetic_order": "none"}, "notes_on_the_results": {"notes": ["The plasma frequency is 4.28 eV along b, 3.04 along a and 1.65 along c, with a root mean square of 3.18. On their own k-mesh, these sums have 0.29 states per eV and atom at the Fermi level.", "The resistivity times λ is 12.5 × 10⁻¹⁶ Ω m² along b, 29.0 along a and 79.9 along c, with a harmonic mean of 23.6."]}, "run_times": {"this_property": ["r²SCAN single point with band energies, 2 runs (6 atoms, 480 k-points): 13 s (bands at 140 k-points) and 15 s (bands at 320 k-points) on 4 vCPUs (AMD EPYC).", "r²SCAN single point with band energies (6 atoms, 480 k-points, bands at 360 k-points): 8 s on 16 vCPUs (AMD EPYC).", "BoltzTraP2, band interpolation and Boltzmann transport, 2 runs (6 atoms, 4 bands): 4 s (140 irreducible k-points) and 5 s (360 irreducible k-points) on 4 vCPUs (AMD EPYC).", "Together these used 4.6 vCPU-minutes."]}}